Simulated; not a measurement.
{"formula": "Zn2SiO5", "space_group": "Imm2", "property": "lattice thermal conductivity", "of": {"temperature_K": 300}, "method": {"name": "the phonons' Boltzmann equation with three-phonon, four-phonon and isotope scattering, and wave-like tunnelling between branches, on forces from r²SCAN", "program": "The DFT code, phono3py 4.13 and FourPhonon 1.3, with our own scripts for the force constants", "known_error": "In our test of r²SCAN near 300 K on 44 crystals that are bonded in three dimensions, it lay typically 13% above single crystals' measured values and 50% above polycrystals', and one in ten was off by a factor of 2."}, "notes": ["The crystal is taken as perfectly ordered, and any mixing of its elements on one kind of site, as in a solid solution, would usually lower the conductivity, and greatly if their masses differ widely.", "The conductivity is a mean over directions, for the perfect lattice as it is at 0 K, whether or not that survives to this temperature.", "The force constants were fitted to the forces in 86 randomly displaced supercells, with Born charges found by perturbation theory with r²SCAN.", "The strongest bonds set the cubic forces' share, which says little of a loosely held atom.", "The carriers' medians are weighted by the heat that each mode carries, and that of the free path needn't be the product of the other two. These medians follow whichever modes still carry the heat, so more scattering can raise them.", "Branches are counted from the lowest at each wavevector.", "The phonons' mesh has 450 wavevectors, and a listed mode's share of the heat is that of all its equivalent wavevectors together. The modes nearest Γ also stand for the longer waves that the mesh misses, so their shares, and those of the lowest frequencies, depend on the mesh. The four-phonon rates are sampled at random, so the lifetime and share of a mode that is scattered mostly that way can be far off.", "Tunnelling between branches is in the conductivity, and is left out of the shares of the heat and of the medians.", "An element's sites are numbered in the order in which the structure lists them.", "Wavevectors q are in the reciprocal axes of the conventional cell. After ≡ comes the shortest equivalent one.", "The remaining notes are on the crystal's structure and ground state.", "The gap in r²SCAN is typically 20 to 30% too narrow, by our tests."], "values": {"conductivity_W_per_m_K": 4.0, "conductivity_by_axis_W_per_m_K": {"a": 3.5, "b": 4.2, "c": 4.2}, "isotopically_pure_conductivity_W_per_m_K": 4.0, "conductivity_in_100_nm_grains_W_per_m_K": 2.5, "conductivity_by_axis_within_one_100_nm_grain_W_per_m_K": {"a": 2.3, "b": 2.7, "c": 2.5}, "frequency_below_which_heat_is_carried_in_100_nm_grains_cm-1": {"50%": 58, "90%": 138}, "percent_of_heat_by_the_lowest_three_branches_in_100_nm_grains": 74, "lattice_thermal_diffusivity_mm2_per_s": 1.9, "isochoric_heat_capacity_MJ_per_m3_K": 2.15, "heat_carriers": {"median_free_path_nm": 55, "median_speed_km_per_s": 2.7, "median_lifetime_ps": 17, "percent_of_heat_capacity_that_carries_half_the_heat": 0.56}, "frequency_below_which_heat_is_carried_cm-1": {"50%": 46, "90%": 103}, "percent_of_heat_by_frequency_cm-1": {"0 to 20": 8, "20 to 40": 29, "40 to 60": 31, "60 to 80": 12, "80 to 100": 7, "100 to 120": 4, "120 to 140": 2, "140 to 160": 1, "over 160": 5}, "percent_of_heat_by_branch": {"1": 36, "2": 33, "3": 14, "4": 4, "5": 4, "6": 1, "7 to 48": 8}, "modes_that_carry_the_most_heat": [{"branch": 2, "at": "q = (0, 1/5, 1/9)", "equivalent_wavevectors": 4, "frequency_cm-1": 34, "speed_km_per_s": 3.5, "lifetime_ps": 55, "percent_of_heat": 4.6}, {"branch": 2, "at": "q = (0, 0, 1/9)", "equivalent_wavevectors": 2, "frequency_cm-1": 23, "speed_km_per_s": 3.0, "lifetime_ps": 95, "percent_of_heat": 3.7}, {"branch": 2, "at": "q = (0, 1/5, 0)", "equivalent_wavevectors": 2, "frequency_cm-1": 18, "speed_km_per_s": 3.0, "lifetime_ps": 130, "percent_of_heat": 3.6}, {"branch": 1, "at": "q = (1/5, 0, 1/9)", "equivalent_wavevectors": 4, "frequency_cm-1": 31, "speed_km_per_s": 2.8, "lifetime_ps": 53, "percent_of_heat": 3.4}, {"branch": 1, "at": "q = (1/5, 1/5, 1/9)", "equivalent_wavevectors": 8, "frequency_cm-1": 34, "speed_km_per_s": 2.6, "lifetime_ps": 34, "percent_of_heat": 3.2}, {"branch": 1, "at": "q = (1/5, 0, 0)", "equivalent_wavevectors": 2, "frequency_cm-1": 28, "speed_km_per_s": 3.1, "lifetime_ps": 59, "percent_of_heat": 3.0}, {"branch": 1, "at": "q = (0, 1/5, 0)", "equivalent_wavevectors": 2, "frequency_cm-1": 12, "speed_km_per_s": 2.1, "lifetime_ps": 200, "percent_of_heat": 2.8}, {"branch": 2, "at": "q = (0, 2/5, 1/9)", "equivalent_wavevectors": 4, "frequency_cm-1": 42, "speed_km_per_s": 3.7, "lifetime_ps": 33, "percent_of_heat": 2.6}], "heat_capacity_weighted_anharmonic_linewidth_percent_of_frequency": 3.0, "cubic_forces_at_classical_thermal_displacements_percent_of_harmonic": 16, "four_phonon_percent_of_heat_carrying_phonons_scattering": 28, "tunnelling_percent_of_conductivity": 8}, "structure": {"cell": {"a": 7.685, "b": 11.145, "c": 5.067}, "sites": [["Zn", "8e", 0.2239, 0.1546, 0], ["Si", "4d", 0, 0.1375, 0.4896], ["O", "2a", 0, 0, 0.379], ["O", "2b", 0, 0.5, 0.3185], ["O", "4c", 0.3478, 0, 0.9862], ["O", "4d", 0, 0.1441, 0.8091], ["O", "8e", 0.1731, 0.1994, 0.3671]], "relaxed_in": "r²SCAN", "starting_structure": "a calculated one from the Alexandria database"}, "ground_state": {"method": "r²SCAN", "program": "dft", "energy_above_hull_meV_per_atom": 116, "magnetic_order": "none"}, "notes_on_the_results": {"notes": ["The conductivity would be 46% higher without four-phonon scattering, and unchanged in the relaxation-time approximation.", "Our own correction for the longest sound waves, which phono3py's mesh samples poorly, gives 16% of the conductivity.", "The grains' walls are taken to scatter every phonon. The conductivity in grains includes 0.31 W/(m K) of tunnelling, which was calculated again with the walls' scattering added to the modes' widths. The values by axis within one grain include tunnelling.", "Tunnelling isn't calculated again for the mean values without four-phonon scattering and with one isotope of each element, but is held at 0.31 W/(m K).", "By the fitted force constants, the lowest optical mode at Γ is 99 cm⁻¹, with 51% of its kinetic energy on O (30% on O3) and 46% on Zn; and the lowest mode of the waves that double the cell, at the zone-boundary point q = (0, 0, 1) ≡ (0, 1, 0), is 53 cm⁻¹, moving the atoms mostly along c, with 68% of its kinetic energy on Zn and 23% on O (15% on O5). A mode can be low because its atoms are heavy, so these shares needn't show which atom is held most loosely.", "A separate calculation of its harmonic spectrum, by frozen waves, found no imaginary mode at its own wavevectors."]}, "run_times": {"this_property": ["Drawing of randomly displaced supercells: 1 s on 4 vCPUs (AMD EPYC).", "r²SCAN single point, 56 runs: from 7 s (48 atoms, 12 k-points) to 16 s (80 atoms, 4 k-points) on 16 vCPUs (AMD EPYC), summing to 9.1 min.", "r²SCAN single point, 34 runs: from 8 s (64 atoms, 4 k-points) to 23 s (48 atoms, 2×2×2 k-mesh) on 4 vCPUs (AMD EPYC), summing to 10 min.", "r²SCAN DFPT permittivity and Born charges with their ground state (16 atoms, 72 k-points, further k-points of its own for the field's response): 14 s on 16 vCPUs (AMD EPYC).", "phono3py and FourPhonon, phonon Boltzmann transport with three-phonon scattering and randomly sampled four-phonon processes, after a fit of force constants to given forces (16 atoms, 450 three-phonon q-points): 4.8 min on 16 vCPUs (AMD EPYC).", "Together these used 4.5 vCPU-hours."]}}